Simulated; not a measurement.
{"formula": "La8GaGe5", "space_group": "I-4", "property": "relaxed structure and formation energy", "method": {"name": "r²SCAN", "program": "dft", "known_error": "On alloys and other crystals with few anions or none in our tests, it missed measured formation enthalpies by 0.05 eV per atom and volumes by 1.5% on average. Its competing phases and elements may have used any of our builds. Put on one zero, their energies agreed within 0.13 meV per atom in nine of ten, but about one magnetic run in fifty ended in another state."}, "notes": ["A learned potential took the relaxation's first steps, and DFT finished it. No distortion of lower symmetry was looked for, except any that an order of spins or orbitals brings, so the crystal may be unstable against one.", "The hull is built from a list of measured and predicted phases of these elements, in the same method. Most of those were relaxed by a learned potential and then loosely by DFT, which in a few left the potential's cell as it was.", "The states at the Fermi level are averaged over about 0.1 eV.", "A label such as La1 counts that element's sites, in the structure's order.", "The formation energy is relative to double hcp La, α-Ga and diamond Ge.", "Our list of phases has no other structure of this formula, so none was compared."], "caution": "Some of these results are doubtful; see the notes after them.", "values": {"formation_energy_eV_per_atom": -0.886, "energy_above_hull_meV_per_atom": 28, "cohesive_energy_eV_per_atom": 4.72, "band_gap_eV": 0.0, "states_at_fermi_level_per_eV_per_atom": 0.55, "unenhanced_sommerfeld_coefficient_mJ_per_K2_per_mol_of_atoms": 1.29, "density_g_per_cm3": 6.18, "volume_Å3_per_atom": 29.62, "magnetic_order": "ferromagnetic", "kind_of_order_is_decided_in_this_method": false, "net_moment_μB_per_formula_unit": 0.58, "dimensions_of_bonding": 3, "is_polar": false, "nearest_neighbours_Å": {"La–Ge": 3.08, "La–Ga": 3.12}, "neighbours": {"La1": "5 Ge at 3.09 to 3.43 Å, 1 Ga at 3.12 Å and 3 La (1 at 3.60, 1 at 3.64 and 1 at 3.70 Å)", "La2": "5 Ge at 3.08 to 3.42 Å, 1 Ga at 3.46 Å and 3 La (1 at 3.64 and 2 at 3.70 Å)", "Ga": "8 La (4 at 3.12 and 4 at 3.46 Å)", "Ge1": "8 La (4 at 3.08 and 4 at 3.42 Å)", "Ge2": "8 La at 3.08 to 3.43 Å"}, "lowest_mixture_of_other_formulas": [{"formula": "La4Ge3", "space_group": "I-43d", "share_of_atoms": 0.833, "formation_energy_eV_per_atom": -0.974, "structure_is_by_analogy": true}, {"formula": "La5Ga3", "space_group": "P4/ncc", "share_of_atoms": 0.095, "formation_energy_eV_per_atom": -0.557, "structure_is_from": "the Materials Project"}, {"formula": "LaGa", "space_group": "Cmcm", "share_of_atoms": 0.071, "formation_energy_eV_per_atom": -0.69, "structure_is_from": "the Materials Project"}], "energy_above_that_mixture_meV_per_atom": 28}, "structure": {"cell": {"a": 9.385, "c": 9.418}, "sites": [["La", "8g", 0.0666, 0.32, 0.9418], ["La", "8g", 0.0689, 0.1849, 0.3104], ["Ga", "2a", 0, 0, 0], ["Ge", "2c", 0, 0.5, 0.25], ["Ge", "8g", 0.1255, 0.2492, 0.6262]], "relaxed_in": "r²SCAN", "before_relaxation": {"source": "a calculated one from the Alexandria database", "space_group": "I-4", "cell": {"a": 9.364, "c": 9.388}, "sites": [["La", "8g", 0.0678, 0.322, 0.9434], ["La", "8g", 0.0708, 0.1839, 0.3094], ["Ga", "2a", 0, 0, 0], ["Ge", "2c", 0, 0.5, 0.25], ["Ge", "8g", 0.1253, 0.2486, 0.6267]]}}, "notes_on_the_results": {"notes": ["The relaxed crystal is itself among the listed phases, one from Alexandria.", "The magnetic order is undecided, since no order with opposed spins was tried. DFT often gives a metal weak moments that the real one lacks, so this one's may not be real."]}, "run_times": {"relaxation_and_ground_state": ["The learned potential PET-MAD, first guess at the structure, which DFT may not use (14 atoms): 13 s on 4 vCPUs (Intel Xeon).", "r²SCAN single point, 2 runs (14 atoms): 27 s (3×3×3 k-mesh, spin-polarised) and 27 s (108 k-points, light settings) on 4 vCPUs (AMD EPYC).", "r²SCAN single point, 4 runs (14 atoms): from 15 s (108 k-points, spin-polarised, light settings) to 50 s (6×6×6 k-mesh, spin-polarised) on 16 vCPUs (AMD EPYC), summing to 1.7 min.", "r²SCAN relaxation (14 atoms, 96 k-points, spin-polarised, 5 steps): 59 s on 16 vCPUs (AMD EPYC).", "r²SCAN single point with band energies (14 atoms, 6×6×6 k-mesh, bands at 89 k-points, spin-polarised): 1.7 min on 16 vCPUs (AMD EPYC).", "Together these used 75 vCPU-minutes."]}}